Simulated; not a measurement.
{"formula": "C17H21NO", "space_group": "P-1", "property": "band gap", "method": {"name": "HSE06, without phonons or spin–orbit coupling, but for the values that name the coupling", "program": "dft", "known_error": "In our tests on crystals of molecules or rare-gas atoms, HSE06's gap was 2 to 4.6 eV narrower than our G₀W₀'s and 3.8 narrower than one measured band gap, though 0.3 above one edge of absorption."}, "notes": ["Coordinates of k are in the reciprocal axes of the conventional cell."], "values": {"band_gap_eV": 4.19, "gap_type": "direct", "valence_top_at": "zone-boundary point k = (0, 0.5, 0)", "conduction_bottom_at": "zone-boundary point k = (0, 0.5, 0)", "least_direct_gap_eV": 4.19, "band_gap_with_spin_orbit_eV": 4.19}, "structure": {"cell": {"a": 6.413, "b": 6.515, "c": 15.511, "alpha": 95.41, "beta": 90.57, "gamma": 98.3}, "sites": [["C", "2i", 0.0523, 0.4004, 0.3886], ["C", "2i", 0.0942, 0.7283, 0.3248], ["C", "2i", 0.0991, 0.3297, 0.7175], ["C", "2i", 0.1109, 0.1814, 0.8651], ["C", "2i", 0.1333, 0.2531, 0.4451], ["C", "2i", 0.1439, 0.6576, 0.6539], ["C", "2i", 0.1728, 0.5943, 0.3781], ["C", "2i", 0.1906, 0.392, 0.9161], ["C", "2i", 0.2105, 0.2086, 0.7756], ["C", "2i", 0.2176, 0.5224, 0.7075], ["C", "2i", 0.2341, 0.0337, 0.9098], ["C", "2i", 0.24, 0.2956, 0.1871], ["C", "2i", 0.3803, 0.6614, 0.4251], ["C", "2i", 0.4238, 0.3811, 0.8979], ["C", "2i", 0.4237, 0.3521, 0.7986], ["C", "2i", 0.4531, 0.1693, 0.929], ["C", "2i", 0.438, 0.2864, 0.239], ["H", "2i", 0.0172, 0.1145, 0.4487], ["H", "2i", 0.0595, 0.865, 0.139], ["H", "2i", 0.1331, 0.5238, 0.8899], ["H", "2i", 0.1702, 0.326, 0.5109], ["H", "2i", 0.1549, 0.3947, 0.985], ["H", "2i", 0.1103, 0.2057, 0.2178], ["H", "2i", 0.1865, 0.8784, 0.3165], ["H", "2i", 0.1595, 0.9891, 0.9697], ["H", "2i", 0.2044, 0.4527, 0.1827], ["H", "2i", 0.237, 0.8055, 0.6447], ["H", "2i", 0.2352, 0.058, 0.7435], ["H", "2i", 0.2449, 0.8909, 0.8681], ["H", "2i", 0.278, 0.2026, 0.4193], ["H", "2i", 0.2532, 0.2212, 0.1215], ["H", "2i", 0.3582, 0.6908, 0.4949], ["H", "2i", 0.4621, 0.8044, 0.4022], ["H", "2i", 0.4204, 0.8972, 0.1053], ["H", "2i", 0.4407, 0.7168, 0.2262], ["H", "2i", 0.4836, 0.5418, 0.4171], ["H", "2i", 0.4944, 0.1867, 0.998], ["H", "2i", 0.4629, 0.4899, 0.0733], ["O", "2i", 0.4587, 0.1287, 0.2744], ["N", "2i", 0.4083, 0.5448, 0.7563]], "relaxed_in": "r²SCAN+rVV10", "starting_structure": "a measured one from the Crystallography Open Database"}, "ground_state": {"method": "r²SCAN+rVV10", "program": "dft", "energy_above_hull_meV_per_atom": 106, "band_gap_eV": 3.43, "magnetic_order": "none"}, "notes_on_the_results": {"notes": ["The valence bands are as high at the zone-boundary point k = (0, 0.5, −0.5), to within 0.01 eV.", "Spin–orbit coupling doesn't change the gap in r²SCAN on this structure, and so is taken not to change HSE06's.", "The remaining notes are on the crystal's structure and ground state.", "Its volume ends 8% smaller than in the measured structure from which it began. The calculation leaves out thermal and zero-point expansion."]}, "run_times": {"this_property": ["HSE06 single point with band energies (80 atoms, 9 k-points, bands at 7 k-points): 48 s on 16 vCPUs (Intel Xeon).", "r²SCAN single point, 2 runs (80 atoms): 16 s (16 k-points) and 41 s (72 k-points) on 16 vCPUs (Intel Xeon).", "r²SCAN single point with band energies, 3 runs (80 atoms, 16 k-points): from 18 s (bands at 30 k-points) to 44 s (bands at 81 k-points) on 16 vCPUs (Intel Xeon), summing to 97 s.", "r²SCAN+SOC single point with band energies (80 atoms, 16 k-points, with a search for the band edges over many further k-points): 40 s on 16 vCPUs (Intel Xeon).", "Together these used 65 vCPU-minutes.", "Of these, the runs added for a study of the band edges with spin–orbit coupling (methods run: r²SCAN, r²SCAN+SOC) used 52 vCPU-minutes.", "A calculation may also rest on runs that weren't added for it."]}}